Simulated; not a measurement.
{"formula": "Eu3NbO6", "space_group": "P2_1/c", "property": "vacancy", "of": {"defect": "Nb vacancy", "charge": 0}, "method": {"name": "r²SCAN supercell, relaxed in a fixed cell", "program": "dft", "known_error": "In 25 pure metals the vacancy's energy was 0.3 eV from the measured one on average and up to 1.1 eV off, and five vacancies other than O's in compounds with a gap were 0.2 to 1.1 eV too low; no alloy or metallic compound was checked, and of magnetic compounds only two oxides, whose O vacancies were 0.3 and 0.9 eV too high."}, "notes": ["Only the neutral defect was calculated, though in a crystal with a gap a charged one may cost less.", "The remaining notes are on the crystal's structure and ground state.", "r²SCAN can make the volume of a compound of divalent Eu 5% too small.", "r²SCAN puts europium's filled 4f states too high, so the real gap may be much wider than r²SCAN's.", "r²SCAN can choose the wrong magnetic order, or give one to a crystal that really has none."], "caution": "The crystal's structure or ground state is in some doubt; see the notes after the results.", "structure": {"cell": {"a": 5.75, "b": 6.009, "c": 10.078, "beta": 124.76}, "sites": [["Eu", "2a", 0, 0, 0], ["Eu", "4e", 0.2633, 0.0567, 0.7456], ["Nb", "2d", 0.5, 0, 0.5], ["O", "4e", 0.1573, 0.0508, 0.274], ["O", "4e", 0.2732, 0.6786, 0.0546], ["O", "4e", 0.3983, 0.2233, 0.07]], "relaxed_in": "r²SCAN", "starting_structure": "a calculated one from the Materials Project"}, "values": {"formation_energy_with_its_atom_put_in_its_element_eV": null, "element_as": null, "change_of_net_moment_muB": null}, "ground_state": {"method": "r²SCAN", "program": "dft", "energy_above_hull_meV_per_atom": 0, "magnetic_order": "ferromagnetic", "kind_of_order_is_decided_in_this_method": false}, "notes_on_the_results": {"notes": ["Its energy isn't settled. Of the 47 atoms over 5.0 Å away, it moves 18 by more than the 0.5 Å that is allowed. The largest such move is Eu's 0.76 Å, so the supercell may be too small for it, or the crystal unstable. In a supercell of 80 atoms that repeats every 11.5 Å, the calculation gave 6.27 eV for the vacancy, against bcc Nb (space group Im-3m). That is after 0.36 eV was taken off, by an estimate, for electrons or holes that crowd the bands. The vacancy is set against the supercell relaxed without it, which lies 0.04 eV under the undistorted crystal. The cell's net moment changed by −5.00 μB. A lone vacancy's energy in this crystal may be very different, so nothing here counts as a value. A learned potential (PET-OMat) gave DFT its first guess. Nine further starting structures for DFT had a new bond or two between the vacancy's anions, or one anion moved into the empty site. Those gave no clearly lower form.", "The remaining notes are on the crystal's structure and ground state.", "Its Eu has a moment of about 6 μB, which marks it as trivalent, or nearly so. The real trivalent ion has no moment in its ground state, since its orbital moment, which is left out here, cancels its spin. r²SCAN also puts its one empty majority-spin 4f level at or just above the Fermi level, which closes any real gap or makes it far too narrow.", "The magnetic order is undecided, since the lowest states are too close to rank with confidence."]}, "run_times": {"this_property": ["The learned potential PET-OMat, relaxations of a supercell with a vacancy (79 atoms, 1 defect position): 1.9 min on 16 vCPUs (AMD EPYC).", "r²SCAN relaxation in a fixed cell, 12 runs (16 k-points, spin-polarised): from 5.5 min (80 atoms, 15 steps) to 33 min (79 atoms, 24 steps) on 16 vCPUs, summing to 3.3 h.", "r²SCAN single point, 6 runs (spin-polarised): from 15 s (20 atoms, 64 k-points) to 18 min (80 atoms, 5×5×5 k-mesh) on 16 vCPUs, summing to 44 min.", "Together these used 65 vCPU-hours.", "Its runs, timed or not, include those on the perfect crystal, but not any shared ones behind its element's energy."]}}